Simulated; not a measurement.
{"formula": "PtSi4P4", "space_group": "P1", "property": "spin–orbit splittings at the band edges", "method": {"name": "r²SCAN with spin–orbit coupling", "program": "dft", "known_error": "In our tests on 11 semiconductors with no atom heavier than tellurium, r²SCAN's split-off energies were typically 5% under the measured ones (in Carrier and Wei, arXiv:cond-mat/0403409), while its gaps are usually too narrow, and its spin splittings have had only one test against measurement (Sakano et al., arXiv:1205.3005)."}, "notes": ["The bands, and so the gap, were made self-consistent with spin–orbit coupling, with no atom moved."], "caution": "The crystal's structure or ground state is in some doubt; see the notes after the results.", "values": {"r²SCAN_gap_without_the_coupling_eV": 0.06, "r²SCAN_gap_with_the_coupling_eV": 0.0}, "structure": {"cell": {"a": 5.107, "b": 5.941, "c": 6.143, "alpha": 88.74, "beta": 72.29, "gamma": 66.12}, "sites": [["Pt", "1a", 0, 0, 0], ["Si", "1a", 0.2835, 0.3733, 0.386], ["Si", "1a", 0.4351, 0.6349, 0.8304], ["Si", "1a", 0.7073, 0.7799, 0.205], ["Si", "1a", 0.893, 0.0128, 0.6519], ["P", "1a", 0.2026, 0.0402, 0.3008], ["P", "1a", 0.4146, 0.2989, 0.7029], ["P", "1a", 0.6495, 0.4325, 0.0975], ["P", "1a", 0.8164, 0.687, 0.5401]], "relaxed_in": "r²SCAN", "starting_structure": "a calculated one from the Alexandria database"}, "ground_state": {"method": "r²SCAN", "program": "dft", "energy_above_hull_meV_per_atom": 79, "magnetic_order": "none"}, "notes_on_the_results": {"notes": ["With the coupling any gap is under 0.05 eV in this functional, so there are no band edges to tell of.", "HSE06 with the coupling keeps a gap, of 0.31 eV.", "The remaining notes are on the crystal's structure and ground state.", "In r²SCAN, a gap as narrow as this crystal's is often half the real one, or less."]}, "run_times": {"this_property": ["r²SCAN+SOC single point with band energies (9 atoms, 100 k-points, with a search for the band edges over many further k-points): 16 s on 16 vCPUs (AMD EPYC)."]}}